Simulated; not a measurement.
{"formula": "Ba3Sc2PuO9", "space_group": "P-3m1", "property": "electric field gradients and quadrupole couplings", "method": {"name": "r²SCAN+U (U = 1 eV on Pu)", "program": "dft", "known_error": "In our tests on 74 crystals, none a known magnet or with a U, 83 quadrupole couplings lay typically 10% from the measured ones, but small ones can be far off, and in four salts with nearly degenerate d orbitals Fe's Mössbauer splittings were mostly 1.6 to 3 times too large."}, "notes": ["The gradients are for atoms at rest. Vzz is the tensor's principal value of largest size. A coupling is the size of eQVzz/h, for the isotope's tabulated quadrupole moment Q (Stone, IAEA, INDC(NDS)-0833, 2021). A site's number counts its element's sites in the structure's order.", "Spin–orbit coupling is left out, which can move the gradients at and beside Pu. In our tests it moved some heavy elements' by next to nothing, and Bi's in Bi₂Se₃ by over half.", "The gradients are those of the magnetic state, whose order, uneven filling of the orbitals or slight distortion can give a site a gradient or an asymmetry that the structure's symmetry forbids. Where it makes a site's atoms differ, the largest is given. An NQR line leaves out the hyperfine field of that order, which would split it.", "The remaining notes are on the crystal's structure and ground state.", "With spin–orbit coupling a gap in r²SCAN+U is usually too narrow, so it needn't be nearer the real one than the gap without.", "r²SCAN+U can choose the wrong magnetic order, or give one to a crystal that really has none."], "caution": "The crystal's structure or ground state is in some doubt; see the notes after the results.", "values": {"sites": {"Ba1": {"Vzz_1e21_V_per_m2": 4.37, "asymmetry": 0.0, "isotope": "137Ba", "quadrupole_coupling_size_MHz": 25.0, "highest_NQR_line_MHz": 12.5}, "Ba2": {"Vzz_1e21_V_per_m2": -0.71, "asymmetry": 0.0, "isotope": "137Ba", "quadrupole_coupling_size_MHz": 4.04, "highest_NQR_line_MHz": 2.02}, "Sc": {"Vzz_1e21_V_per_m2": 0.44, "asymmetry": 0.0, "Vzz_axis": "along c", "isotope": "45Sc", "quadrupole_coupling_size_MHz": 2.35, "highest_NQR_line_MHz": 0.503}, "Pu": {"Vzz_1e21_V_per_m2": null}, "O1": {"Vzz_1e21_V_per_m2": -0.86, "asymmetry": 0.2, "isotope": "17O", "quadrupole_coupling_size_MHz": 0.53, "highest_NQR_line_MHz": 0.158}, "O2": {"Vzz_1e21_V_per_m2": 3.15, "asymmetry": 0.53, "isotope": "17O", "quadrupole_coupling_size_MHz": 1.95, "highest_NQR_line_MHz": 0.559}}}, "structure": {"cell": {"a": 5.917, "c": 7.321}, "sites": [["Ba", "1a", 0, 0, 0], ["Ba", "2d", "1/3", "2/3", 0.3176], ["Sc", "2d", "1/3", "2/3", 0.8489], ["Pu", "1b", 0, 0, 0.5], ["O", "3e", 0.5, 0, 0], ["O", "6i", 0.1638, 0.8362, 0.6638]], "relaxed_in": "r²SCAN+U (U = 1 eV on Pu)", "starting_structure": "a calculated one from the Alexandria database"}, "ground_state": {"method": "r²SCAN+U", "program": "dft", "energy_above_hull_meV_per_atom": 0, "magnetic_order": "ferromagnetic", "kind_of_order_is_decided_in_this_method": false}, "notes_on_the_results": {"notes": ["In 10²¹ V/m², Vzz comes out as +8.97 (asymmetry 0.00) at Pu. That isn't given as a value, since the f shell may be partly filled, and this calculation can't be relied on for which of its orbitals are filled.", "The remaining notes are on the crystal's structure and ground state.", "The ground state's moments on plutonium are the spins alone, without the orbital moments that spin–orbit coupling brings. The real moments on plutonium, and their order, may be quite different, or they may vanish.", "The magnetic order is undecided, since the lowest states are too close to rank with confidence.", "The electrons with a U may settle in several states, and this is the lowest that a search found in this cell."]}, "run_times": {"this_property": ["r²SCAN+U single point with electric field gradients (15 atoms, 288 k-points, spin-polarised): 22 s on 16 vCPUs (Intel Xeon)."]}}